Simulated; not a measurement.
{"series": "H replaced by X (12.2 per nm², or 1 for each (1×1) cell of the unreconstructed face), on 4H-SiC(0001), with one H on each top Si atom", "what_changes": "the halogen X", "about": "These values are gathered from the members' own records, and the series may have further members that aren't given here. A pair of members is compared in the methods that have both. The methods disagree on it if two put it in opposite orders, each by more than any stated margin, and it's otherwise too close to tell if one is within that margin. Signs are counted likewise. A percentage is null where the mean size is within the margin. Agreement between methods doesn't show that they're right.", "quantities": [{"quantity": "the mean energy of H(surface) + HX(g) → X(surface) + H₂(g), in eV", "methods_and_checks": ["r²SCAN+rVV10, on the lowest structures that a search on learned potentials and DFT's relaxations found. A mean or a change counts from the starting surface. RPBE, rev-vdW-DF2 and HSE06 are single points on the r²SCAN+rVV10 structures and lattice, and of those only rev-vdW-DF2 has dispersion. The cell keeps the untreated lattice, so a modified layer can be strained. Energies have no zero-point, thermal or spin–orbit terms, and none is a barrier. Against measurements, r²SCAN+rVV10 overbound atoms on metals by a mean 12% of their bonds (28% for halogens), where RPBE erred by 5%, and its shifts of levels were off by 38%. Both missed our marks. No binding energy was checked on a semiconductor."], "members": [{"member": "F", "note": "Back bonds broken in the cell, besides those of the atoms that were exchanged: 12. Added atoms that lie beneath a neighbour: 0. Atoms other than H, N, O, S and halogens that lie over 1.2 Å from the starting places that they best match: 12 Si (up to 1.8 Å). With so many moved, another matching of the atoms could give far fewer broken and new bonds. New bonds among the surface's own atoms: 12 C–Si. Its top plane has slid as a whole into another stacking, which counts as broken and new bonds.", "r²SCAN+rVV10": -1.37, "RPBE": -1.06, "rev-vdW-DF2": -1.24, "HSE06": -1.11}, {"member": "Cl", "note": "Back bonds broken in the cell, besides those of the atoms that were exchanged: 12. Added atoms that lie beneath a neighbour: 0. Atoms other than H, N, O, S and halogens that lie over 1.2 Å from the starting places that they best match: 12 Si (up to 1.8 Å). With so many moved, another matching of the atoms could give far fewer broken and new bonds. New bonds among the surface's own atoms: 12 C–Si. Its top plane has slid as a whole into another stacking, which counts as broken and new bonds. A structure with no broken back bond, and no added atom beneath a neighbour, is within 0.01 eV for each added atom, which is too near to rank.", "r²SCAN+rVV10": -0.51, "RPBE": 0.0, "rev-vdW-DF2": -0.47, "HSE06": -0.21}, {"member": "Br", "note": "Back bonds broken in the cell, besides those of the atoms that were exchanged: 12. Added atoms that lie beneath a neighbour: 0. Atoms other than H, N, O, S and halogens that lie over 1.2 Å from the starting places that they best match: 12 Si (up to 1.8 Å). With so many moved, another matching of the atoms could give far fewer broken and new bonds. New bonds among the surface's own atoms: 12 C–Si. Its top plane has slid as a whole into another stacking, which counts as broken and new bonds. A structure with no broken back bond, and no added atom beneath a neighbour, is within 0.01 eV for each added atom, which is too near to rank.", "r²SCAN+rVV10": 0.12, "RPBE": 0.68, "rev-vdW-DF2": 0.14, "HSE06": 0.41}, {"member": "I", "note": "Back bonds broken in the cell, besides those of the atoms that were exchanged: 6. Added atoms that lie beneath a neighbour: 0. Atoms other than H, N, O, S and halogens that lie over 1.2 Å from the starting places that they best match: 2 Si (up to 5.7 Å; 2 lifted by over 1.5 Å, and at most 5.0). New bonds among the surface's own atoms: 2 Si–Si. Of the added I, 2 pairs lie only 3.19 to 3.28 Å apart, against 2.67 in I₂(g). That is beyond our limit for a bond, and they may be partly bonded or only crowded.", "r²SCAN+rVV10": 0.73, "RPBE": 1.08, "rev-vdW-DF2": 0.66, "HSE06": 1.05}], "agreement": {"margin": 0.03, "all methods": {"on_each_member's_sign": {"agree": 3, "disagree": 0, "too_close_to_tell": 1}, "on_each_pair's_order": {"agree": 6, "disagree": 0}}, "RPBE against r²SCAN+rVV10": {"on_each_member's_sign": {"agree": 3, "disagree": 0, "too_close_to_tell": 1}, "on_each_pair's_order": {"agree": 6, "disagree": 0}, "mean_difference": 0.433, "mean_absolute_difference_as_percent_of_the_mean_size": 63.4, "mean_absolute_difference_in_changes_between_members_as_percent_of_their_mean_size": 13.1}, "rev-vdW-DF2 against r²SCAN+rVV10": {"on_each_member's_sign": {"agree": 4, "disagree": 0}, "on_each_pair's_order": {"agree": 6, "disagree": 0}, "mean_difference": 0.03, "mean_absolute_difference_as_percent_of_the_mean_size": 9.5, "mean_absolute_difference_in_changes_between_members_as_percent_of_their_mean_size": 8.9}, "HSE06 against r²SCAN+rVV10": {"on_each_member's_sign": {"agree": 4, "disagree": 0}, "on_each_pair's_order": {"agree": 6, "disagree": 0}, "mean_difference": 0.293, "mean_absolute_difference_as_percent_of_the_mean_size": 42.9, "mean_absolute_difference_in_changes_between_members_as_percent_of_their_mean_size": 2.7}}}, {"quantity": "the rise of the vacuum level over the slab's inside, in eV", "methods_and_checks": ["r²SCAN+rVV10, on the lowest structures that a search on learned potentials and DFT's relaxations found. A mean or a change counts from the starting surface. RPBE, rev-vdW-DF2 and HSE06 are single points on the r²SCAN+rVV10 structures and lattice, and of those only rev-vdW-DF2 has dispersion. The cell keeps the untreated lattice, so a modified layer can be strained. Energies have no zero-point, thermal or spin–orbit terms, and none is a barrier. Against measurements, r²SCAN+rVV10 overbound atoms on metals by a mean 12% of their bonds (28% for halogens), where RPBE erred by 5%, and its shifts of levels were off by 38%. Both missed our marks. No binding energy was checked on a semiconductor. A rebuilt layer's shift of levels depends on the structure that its search ended in, which all the methods share. In 76 such layers a second search moved it by a mean 22% (0.24 eV) in r²SCAN+rVV10, and by up to 2 eV, with a change of sign. It moved 78 plain overlayers' shifts by a mean 4%, and seven of those by 0.05 to 0.5 eV."], "members": [{"member": "F", "r²SCAN+rVV10": 2.23, "RPBE": 2.11, "rev-vdW-DF2": 2.18, "HSE06": 2.44}, {"member": "Cl", "r²SCAN+rVV10": 0.68, "RPBE": 0.58, "rev-vdW-DF2": 0.63, "HSE06": 0.76}, {"member": "Br", "r²SCAN+rVV10": 0.25, "RPBE": -0.06, "rev-vdW-DF2": 0.03, "HSE06": 0.3}, {"member": "I", "r²SCAN+rVV10": 0.87, "RPBE": 0.77, "rev-vdW-DF2": 0.77, "HSE06": 0.95}], "agreement": {"margin": 0.03, "all methods": {"on_each_member's_sign": {"agree": 3, "disagree": 1}, "on_each_pair's_order": {"agree": 6, "disagree": 0}}, "RPBE against r²SCAN+rVV10": {"on_each_member's_sign": {"agree": 3, "disagree": 1}, "on_each_pair's_order": {"agree": 6, "disagree": 0}, "mean_difference": -0.158, "mean_absolute_difference_as_percent_of_the_mean_size": 15.6, "mean_absolute_difference_in_changes_between_members_as_percent_of_their_mean_size": 10.6}, "rev-vdW-DF2 against r²SCAN+rVV10": {"on_each_member's_sign": {"agree": 3, "disagree": 0, "too_close_to_tell": 1}, "on_each_pair's_order": {"agree": 6, "disagree": 0}, "mean_difference": -0.105, "mean_absolute_difference_as_percent_of_the_mean_size": 10.4, "mean_absolute_difference_in_changes_between_members_as_percent_of_their_mean_size": 9.1}, "HSE06 against r²SCAN+rVV10": {"on_each_member's_sign": {"agree": 4, "disagree": 0}, "on_each_pair's_order": {"agree": 6, "disagree": 0}, "mean_difference": 0.105, "mean_absolute_difference_as_percent_of_the_mean_size": 10.4, "mean_absolute_difference_in_changes_between_members_as_percent_of_their_mean_size": 7.8}}}, {"quantity": "the energy to take off SiX(g), in eV", "methods_and_checks": ["r²SCAN+rVV10. Each value is one local removal from the lowest structure that a search found, with ligands from within 5 Å. What stays behind was only relaxed, so a value is an upper bound, and can jump by several eV between members with the atom that was within reach and how well its hole heals. All the methods share those structures, so their agreement doesn't make such a jump a trend in etching. None has been checked against a measurement. RPBE, rev-vdW-DF2 and HSE06 are single points on the r²SCAN+rVV10 structures and lattice, and of those only rev-vdW-DF2 has dispersion. The cell keeps the untreated lattice, so a modified layer can be strained. Energies have no zero-point, thermal or spin–orbit terms, and none is a barrier."], "members": [{"member": "F", "note": "Bonds cut: 3 C–Si. It had 1 of its 1 ligand already.", "r²SCAN+rVV10": 9.62, "RPBE": 8.35, "rev-vdW-DF2": 9.26, "HSE06": 9.46}, {"member": "Cl", "note": "Bonds cut: 3 C–Si. It had 1 of its 1 ligand already.", "r²SCAN+rVV10": 8.36, "RPBE": 6.59, "rev-vdW-DF2": 8.13, "HSE06": 8.05}, {"member": "Br", "note": "Bonds cut: 3 C–Si. It had 1 of its 1 ligand already. Its own record lists a doubt.", "r²SCAN+rVV10": 6.07, "RPBE": 3.89, "rev-vdW-DF2": 5.5, "HSE06": 6.15}], "agreement": {"margin": 0.03, "all methods": {"on_each_member's_sign": {"agree": 3, "disagree": 0}, "on_each_pair's_order": {"agree": 3, "disagree": 0}}, "RPBE against r²SCAN+rVV10": {"on_each_member's_sign": {"agree": 3, "disagree": 0}, "on_each_pair's_order": {"agree": 3, "disagree": 0}, "mean_difference": -1.74, "mean_absolute_difference_as_percent_of_the_mean_size": 21.7, "mean_absolute_difference_in_changes_between_members_as_percent_of_their_mean_size": 25.6}, "rev-vdW-DF2 against r²SCAN+rVV10": {"on_each_member's_sign": {"agree": 3, "disagree": 0}, "on_each_pair's_order": {"agree": 3, "disagree": 0}, "mean_difference": -0.387, "mean_absolute_difference_as_percent_of_the_mean_size": 4.8, "mean_absolute_difference_in_changes_between_members_as_percent_of_their_mean_size": 9.6}, "HSE06 against r²SCAN+rVV10": {"on_each_member's_sign": {"agree": 3, "disagree": 0}, "on_each_pair's_order": {"agree": 3, "disagree": 0}, "mean_difference": -0.13, "mean_absolute_difference_as_percent_of_the_mean_size": 2.3, "mean_absolute_difference_in_changes_between_members_as_percent_of_their_mean_size": 11.0}}}, {"quantity": "the energy to take off SiX₄(g), in eV", "methods_and_checks": ["r²SCAN+rVV10. Each value is one local removal from the lowest structure that a search found, with ligands from within 5 Å. What stays behind was only relaxed, so a value is an upper bound, and can jump by several eV between members with the atom that was within reach and how well its hole heals. All the methods share those structures, so their agreement doesn't make such a jump a trend in etching. None has been checked against a measurement. RPBE, rev-vdW-DF2 and HSE06 are single points on the r²SCAN+rVV10 structures and lattice, and of those only rev-vdW-DF2 has dispersion. The cell keeps the untreated lattice, so a modified layer can be strained. Energies have no zero-point, thermal or spin–orbit terms, and none is a barrier."], "members": [{"member": "F", "note": "Bonds cut: 3 C–Si and 3 Si–F. It had 1 of its 4 ligands, and took 3 from other atoms.", "r²SCAN+rVV10": 9.41, "RPBE": 7.59, "rev-vdW-DF2": 8.74, "HSE06": 8.75}, {"member": "Cl", "note": "Bonds cut: 3 Si–Cl and 3 C–Si. It had 1 of its 4 ligands, and took 3 from other atoms.", "r²SCAN+rVV10": 6.48, "RPBE": 2.9, "rev-vdW-DF2": 5.97, "HSE06": 5.36}, {"member": "Br", "note": "Bonds cut: 3 Si–Br and 3 C–Si. It had 1 of its 4 ligands, and took 3 from other atoms.", "r²SCAN+rVV10": -0.02, "RPBE": -4.24, "rev-vdW-DF2": -0.54, "HSE06": -0.91}, {"member": "I", "note": "Bonds cut: 1 Si–Si. It had 4 of its 4 ligands already.", "r²SCAN+rVV10": 0.0, "RPBE": -1.45, "rev-vdW-DF2": -0.01, "HSE06": -1.01}], "agreement": {"margin": 0.03, "all methods": {"on_each_member's_sign": {"agree": 2, "disagree": 0, "too_close_to_tell": 2}, "on_each_pair's_order": {"agree": 5, "disagree": 1}}, "RPBE against r²SCAN+rVV10": {"on_each_member's_sign": {"agree": 2, "disagree": 0, "too_close_to_tell": 2}, "on_each_pair's_order": {"agree": 5, "disagree": 0, "too_close_to_tell": 1}, "mean_difference": -2.77, "mean_absolute_difference_as_percent_of_the_mean_size": 69.6, "mean_absolute_difference_in_changes_between_members_as_percent_of_their_mean_size": 29.0}, "rev-vdW-DF2 against r²SCAN+rVV10": {"on_each_member's_sign": {"agree": 2, "disagree": 0, "too_close_to_tell": 2}, "on_each_pair's_order": {"agree": 5, "disagree": 0, "too_close_to_tell": 1}, "mean_difference": -0.428, "mean_absolute_difference_as_percent_of_the_mean_size": 10.7, "mean_absolute_difference_in_changes_between_members_as_percent_of_their_mean_size": 5.7}, "HSE06 against r²SCAN+rVV10": {"on_each_member's_sign": {"agree": 2, "disagree": 0, "too_close_to_tell": 2}, "on_each_pair's_order": {"agree": 5, "disagree": 0, "too_close_to_tell": 1}, "mean_difference": -0.92, "mean_absolute_difference_as_percent_of_the_mean_size": 23.1, "mean_absolute_difference_in_changes_between_members_as_percent_of_their_mean_size": 4.3}}}, {"quantity": "the energy to take off CX₄(g), in eV", "methods_and_checks": ["r²SCAN+rVV10. Each value is one local removal from the lowest structure that a search found, with ligands from within 5 Å. What stays behind was only relaxed, so a value is an upper bound, and can jump by several eV between members with the atom that was within reach and how well its hole heals. All the methods share those structures, so their agreement doesn't make such a jump a trend in etching. None has been checked against a measurement. RPBE, rev-vdW-DF2 and HSE06 are single points on the r²SCAN+rVV10 structures and lattice, and of those only rev-vdW-DF2 has dispersion. The cell keeps the untreated lattice, so a modified layer can be strained. Energies have no zero-point, thermal or spin–orbit terms, and none is a barrier."], "members": [{"member": "F", "note": "Bonds cut: 4 C–Si and 4 Si–F. It had none of its 4 ligands, and took 4 from other atoms.", "r²SCAN+rVV10": 15.28, "RPBE": 12.88, "rev-vdW-DF2": 14.2, "HSE06": 14.4}, {"member": "Cl", "note": "Bonds cut: 4 C–Si and 4 Si–Cl. It had none of its 4 ligands, and took 4 from other atoms.", "r²SCAN+rVV10": 11.61, "RPBE": 7.55, "rev-vdW-DF2": 10.48, "HSE06": 10.41}, {"member": "Br", "note": "Bonds cut: 4 Si–Br and 4 C–Si. It had none of its 4 ligands, and took 4 from other atoms.", "r²SCAN+rVV10": 5.33, "RPBE": 0.68, "rev-vdW-DF2": 4.16, "HSE06": 4.36}, {"member": "I", "note": "Bonds cut: 3 C–Si, 4 Si–I and 1 C–I. It had 1 of its 4 ligands, and took 3 from other atoms.", "r²SCAN+rVV10": 4.29, "RPBE": 1.05, "rev-vdW-DF2": 3.92, "HSE06": 2.95}], "agreement": {"margin": 0.03, "all methods": {"on_each_member's_sign": {"agree": 4, "disagree": 0}, "on_each_pair's_order": {"agree": 5, "disagree": 1}}, "RPBE against r²SCAN+rVV10": {"on_each_member's_sign": {"agree": 4, "disagree": 0}, "on_each_pair's_order": {"agree": 5, "disagree": 1}, "mean_difference": -3.59, "mean_absolute_difference_as_percent_of_the_mean_size": 39.3, "mean_absolute_difference_in_changes_between_members_as_percent_of_their_mean_size": 19.3}, "rev-vdW-DF2 against r²SCAN+rVV10": {"on_each_member's_sign": {"agree": 4, "disagree": 0}, "on_each_pair's_order": {"agree": 6, "disagree": 0}, "mean_difference": -0.937, "mean_absolute_difference_as_percent_of_the_mean_size": 10.3, "mean_absolute_difference_in_changes_between_members_as_percent_of_their_mean_size": 6.2}, "HSE06 against r²SCAN+rVV10": {"on_each_member's_sign": {"agree": 4, "disagree": 0}, "on_each_pair's_order": {"agree": 6, "disagree": 0}, "mean_difference": -1.1, "mean_absolute_difference_as_percent_of_the_mean_size": 12.0, "mean_absolute_difference_in_changes_between_members_as_percent_of_their_mean_size": 4.1}}}]}